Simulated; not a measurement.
{"formula": "Ba3PtO4", "space_group": "I4/mmm", "property": "relaxed structure and formation energy", "method": {"name": "r²SCAN", "program": "dft", "known_error": "On oxides and halides in our tests, it missed measured formation enthalpies by 0.07 eV per atom and volumes by 1% on average. Its competing phases and elements may have used any of our builds. Put on one zero, their energies agreed within 0.13 meV per atom in nine of ten, but about one magnetic run in fifty ended in another state."}, "notes": ["A learned potential took the relaxation's first steps, and DFT finished it. No distortion of lower symmetry was looked for, except any that an order of spins or orbitals brings, so the crystal may be unstable against one.", "The values with spin–orbit coupling rest on a further run, with no atom moved. All the others leave it out.", "The hull is built from a list of measured and predicted phases of these elements, in the same method. Most of those were relaxed by a learned potential and then loosely by DFT, which in a few left the potential's cell as it was.", "In our tests the cohesive energies of 22 transition metals missed by 0.4 eV per atom on average, and a compound carries its elements' errors in proportion.", "A label such as Ba1 counts that element's sites, in the structure's order.", "The formation energy is relative to bcc Ba, fcc Pt and O₂ molecules.", "Our list of phases has no other structure of this formula, so none was compared.", "In our tests on compounds of Rh, Ir, Pd, Pt or Au with oxygen or a halogen, the gap in r²SCAN was typically 30 to 50% narrower than HSE06's, which may itself be too wide.", "With spin–orbit coupling a gap in r²SCAN is usually too narrow, so it needn't be nearer the real one than the gap without."], "structure": {"cell": {"a": 6.399, "c": 7.113}, "sites": [["Ba", "2a", 0, 0, 0], ["Ba", "4d", 0, 0.5, 0.25], ["Pt", "2b", 0, 0, 0.5], ["O", "8h", 0.2742, 0.2742, 0]], "relaxed_in": "r²SCAN", "before_relaxation": {"source": "a calculated one from the Alexandria database", "space_group": "I4/mmm", "cell": {"a": 6.481, "c": 7.246}, "sites": [["Ba", "2a", 0, 0, 0], ["Ba", "4d", 0, 0.5, 0.25], ["Pt", "2b", 0, 0, 0.5], ["O", "8h", 0.2746, 0.2746, 0]]}}, "values": {"formation_energy_eV_per_atom": -2.285, "energy_above_hull_meV_per_atom": 44, "cohesive_energy_eV_per_atom": 5.18, "band_gap_eV": 2.11, "gap_is_direct": false, "least_direct_gap_eV": 2.15, "density_g_per_cm3": 7.65, "volume_Å3_per_atom": 18.2, "magnetic_order": "none", "formation_energy_with_spin_orbit_eV_per_atom": -2.284, "band_gap_with_spin_orbit_eV": 1.98, "least_direct_gap_with_spin_orbit_eV": 1.98, "dimensions_of_bonding": 3, "is_polar": false, "nearest_neighbours_Å": {"Pt–O": 2.04, "Ba–O": 2.48}, "neighbours": {"Ba1": "4 O at 2.48 Å [BaO₄ square]", "Ba2": "8 O at 2.89 Å [BaO₈ cube]", "Pt": "4 O at 2.04 Å [PtO₄ square]", "O": "1 Pt at 2.04 Å and 5 Ba (1 at 2.48 and 4 at 2.89 Å)"}, "shortest_distances_of_other_pairs_Å": {"Ba–Ba": 3.56, "Ba–Pt": 3.56}, "lowest_mixture_of_other_formulas": [{"formula": "Ba2PtO3", "space_group": "Immm", "share_of_atoms": 0.75, "formation_energy_eV_per_atom": -2.184, "structure_is_by_analogy": true}, {"formula": "BaO", "space_group": "Fm-3m", "share_of_atoms": 0.25, "formation_energy_eV_per_atom": -2.759, "structure_is_from": "the Materials Project"}], "energy_above_that_mixture_meV_per_atom": 44}, "notes_on_the_results": {"notes": ["Through its 4 O, Ba1 shares edges with 8 Ba, and corners with 4 Pt. Through its 8 O, Ba2 shares faces with 2 Ba, edges with 8 Ba and 4 Pt, and corners with 8 Ba. Through its 4 O, Pt shares edges with 8 Ba, and corners with 4 Ba.", "The relaxed crystal is itself among the listed phases, one from Alexandria.", "No moments survive from a start with parallel spins.", "The band gap is indirect, from the zone-boundary point k = (0.5, 0.5, 0) to the zone-boundary point k = (0.5, 0, 0.5). The least direct gap lies at the zone-boundary point k = (0.5, 0, 0.5). Here k is in the reciprocal axes of the conventional cell."]}, "run_times": {"relaxation_and_ground_state": ["The learned potential PET-MAD, first guess at the structure, which DFT may not use (8 atoms): 14 s on 4 vCPUs (Intel Xeon).", "r²SCAN single point, 3 runs (8 atoms): from 6 s (4×4×4 k-mesh, spin-polarised) to 10 s (256 k-points) on 4 vCPUs, summing to 24 s.", "r²SCAN relaxation (8 atoms, 4×4×4 k-mesh, 5 steps): 5 s on 4 vCPUs (AMD EPYC 9R45).", "r²SCAN single point with band energies, 3 runs (8 atoms, 4×4×4 k-mesh): from 5 s (bands at 40 k-points) to 10 s (bands at 15 k-points) on 4 vCPUs (Intel Xeon), summing to 25 s.", "r²SCAN+SOC single point with band energies, 2 runs (8 atoms, 45 k-points): 9 s (bands at 9 k-points) and 40 s (with a search for the band edges over many further k-points) on 4 vCPUs (Intel Xeon).", "Together these used 7.8 vCPU-minutes."]}}